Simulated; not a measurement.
{"formula": "Tl2MgHgI6", "space_group": "R3", "property": "electric field gradients and quadrupole couplings", "method": {"name": "r²SCAN+rVV10", "program": "dft", "known_error": "These runs use's own PAW data, which differ from the ground state's."}, "notes": ["The gradients are for atoms at rest. Vzz is the tensor's principal value of largest size. A coupling is the size of eQVzz/h, for the isotope's tabulated quadrupole moment Q (Stone, IAEA, INDC(NDS)-0833, 2021). A site's number counts its element's sites in the structure's order.", "Spin–orbit coupling is left out, which can move the gradients at and beside Tl, Hg and I. In our tests it moved some heavy elements' by next to nothing, and Bi's in Bi₂Se₃ by over half.", "We haven't compared a gradient at Tl1, Tl2 and Hg with measurement, so the known error doesn't cover it.", "The remaining notes are on the crystal's structure and ground state.", "Without spin–orbit coupling, the gap in r²SCAN+rVV10 of a halide of Tl or Pb is typically about 10% too narrow.", "With spin–orbit coupling a gap in r²SCAN+rVV10 is usually too narrow, so it needn't be nearer the real one than the gap without."], "caution": "The crystal's structure or ground state is in some doubt; see the notes after the results.", "structure": {"cell": {"a": 8.237, "c": 19.998}, "sites": [["Tl", "3a", 0, 0, 0], ["Tl", "3a", 0, 0, 0.4655], ["Mg", "3a", 0, 0, 0.7208], ["Hg", "3a", 0, 0, 0.2702], ["I", "9b", 0.0001, 0.5873, 0.4488], ["I", "9b", 0.0926, 0.3711, 0.2758]], "relaxed_in": "r²SCAN+rVV10", "starting_structure": "a calculated one from the Alexandria database"}, "values": {"sites": {"Tl1": {"Vzz_1e21_V_per_m2": -1.75, "asymmetry": 0.0}, "Tl2": {"Vzz_1e21_V_per_m2": 12.9, "asymmetry": 0.0}, "Mg": {"Vzz_1e21_V_per_m2": 1.06, "asymmetry": 0.0, "isotope": "25Mg", "quadrupole_coupling_size_MHz": 5.12, "highest_NQR_line_MHz": 1.54}, "Hg": {"Vzz_1e21_V_per_m2": 48.0, "asymmetry": 0.0, "Vzz_axis": "along c", "isotope": "201Hg", "quadrupole_coupling_size_MHz": 449, "highest_NQR_line_MHz": 225}, "I1": {"Vzz_1e21_V_per_m2": 13.8, "asymmetry": 0.48, "isotope": "127I", "quadrupole_coupling_size_MHz": 230, "highest_NQR_line_MHz": 66.2}, "I2": {"Vzz_1e21_V_per_m2": 54.7, "asymmetry": 0.06, "isotope": "127I", "quadrupole_coupling_size_MHz": 911, "highest_NQR_line_MHz": 273}}}, "ground_state": {"method": "r²SCAN+rVV10", "program": "dft", "energy_above_hull_meV_per_atom": 86, "magnetic_order": "none"}, "notes_on_the_results": {"notes": ["The remaining notes are on the crystal's structure and ground state.", "The crystal's relaxation began in space group P1 with 10 atoms in the primitive cell, and ended within 0.03 Å of the higher symmetry of space group R3.", "Started from a learned potential's guess instead, DFT relaxes the crystal into another form, with space group P1 and 41.32 Å³ per atom, which is 26 meV per atom lower, and which the energy above the hull doesn't count."]}, "run_times": {"this_property": ["r²SCAN+rVV10 single point with electric field gradients (10 atoms, 5×5×5 k-mesh): 2.8 min on 4 vCPUs (Intel Xeon)."]}}